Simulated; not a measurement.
{"material": "amorphous Ti₅₀Cu₅₀", "nominal_atomic_percent": {"Cu": 50, "Ti": 50}, "how_its_cells_were_made": "The learned potential PET-MAD-S 1.6 cooled 6 melts of about 100 atoms (starting temperature 1300 to 1700 K) at 10 to 14 K/ps, with its pressure corrected to DFT's, to 45% of their starting temperature, and then to 300 K in a few ps. VASP, in r²SCAN at one k-point, without spin, then relaxed each glass's atoms and volume at 0 K. So fast a quench leaves more disorder than a real glass has, and the composition may really crystallise or unmix.", "cell": "Number 2 of 5. One cell's values scatter about the glass's.", "atoms_in_the_cell": {"Cu": 50, "Ti": 50}, "structure": {"method": "A learned potential's quench, relaxed in r²SCAN by VASP.", "cubic_cell_side_angstrom": 11.289, "positions_angstrom": {"Cu": [[1.99, 10.79, 0.12], [0.06, 9.31, 0.52], [10.92, 2.58, 6.53], [9.98, 1.71, 9.79], [8.22, 9.84, 6.36], [5.54, 10.3, 2.66], [8.59, 5.49, 7.88], [5.5, 6.68, 4.7], [4.31, 0.54, 7.38], [6.23, 9.02, 5.0], [6.32, 5.13, 6.45], [1.11, 4.04, 4.78], [6.63, 5.97, 9.11], [3.23, 3.47, 10.26], [8.86, 1.37, 5.62], [5.11, 1.85, 0.23], [5.43, 4.08, 4.05], [2.66, 6.77, 1.82], [2.68, 1.88, 0.81], [7.52, 2.55, 3.72], [0.61, 5.33, 2.76], [10.34, 8.04, 5.75], [6.87, 3.56, 8.2], [0.28, 2.77, 2.05], [7.13, 0.78, 1.61], [8.8, 2.24, 7.93], [8.73, 8.7, 4.13], [1.99, 4.43, 0.98], [5.63, 9.63, 7.31], [5.38, 7.19, 7.32], [5.23, 2.05, 9.01], [5.73, 4.01, 10.51], [0.44, 1.33, 0.03], [9.85, 8.99, 7.97], [2.42, 2.77, 2.99], [8.51, 10.82, 9.12], [8.87, 10.33, 2.31], [2.24, 9.2, 1.87], [0.46, 8.18, 9.54], [4.24, 3.77, 1.51], [5.77, 10.86, 9.42], [0.96, 2.4, 8.94], [10.45, 4.12, 8.55], [9.54, 1.16, 3.29], [3.21, 2.71, 7.78], [10.16, 0.21, 7.35], [9.46, 8.89, 10.38], [5.25, 5.91, 2.29], [10.46, 5.01, 6.06], [9.51, 11.14, 0.13]], "Ti": [[9.23, 2.27, 1.03], [5.1, 1.71, 2.99], [6.84, 8.06, 2.69], [3.89, 8.41, 3.59], [9.92, 3.7, 3.69], [1.42, 6.71, 5.43], [11.06, 3.9, 10.96], [10.38, 10.47, 4.93], [0.38, 8.3, 3.26], [7.36, 11.25, 4.21], [0.43, 6.79, 0.7], [1.62, 5.44, 9.84], [0.93, 9.09, 7.0], [4.81, 8.14, 1.08], [0.21, 11.13, 2.24], [4.11, 5.91, 11.1], [5.74, 2.43, 5.94], [7.38, 1.5, 10.32], [9.61, 6.41, 10.25], [6.85, 3.63, 1.5], [2.95, 0.98, 9.66], [7.49, 8.4, 8.76], [7.18, 9.62, 0.2], [2.97, 0.19, 2.71], [9.27, 5.21, 1.38], [3.12, 5.13, 3.56], [9.96, 6.38, 4.01], [9.32, 7.99, 1.54], [5.04, 8.28, 9.77], [0.22, 10.74, 9.44], [11.04, 6.57, 7.85], [2.6, 6.97, 7.99], [8.31, 3.81, 5.91], [8.29, 4.07, 10.37], [3.02, 9.89, 8.51], [4.52, 10.71, 0.35], [7.03, 6.63, 0.21], [1.53, 0.51, 7.06], [3.77, 5.26, 5.99], [3.15, 2.25, 5.33], [7.6, 5.42, 3.65], [2.54, 8.36, 10.76], [4.48, 4.81, 8.4], [0.63, 1.45, 4.44], [1.81, 10.24, 4.63], [3.59, 8.51, 6.09], [6.98, 0.53, 7.32], [7.9, 7.18, 6.08], [1.48, 4.4, 7.25], [4.62, 11.14, 5.02]]}}, "density": {"method": "The volume that VASP's r²SCAN gave after the learned potential's quench.", "known_error": "Against 31 measured amorphous metals it was 3% high on average, and its root-mean-square error in a change was 9%.", "g_per_cm3": 6.43}, "resistivity": {"method": "Calculated by the Kubo–Greenwood formula, in r²SCAN without spin, by our plane-wave PAW DFT code, at 500 eV on a shifted 3×3×3 mesh. The formula's delta function is broadened to a half-width of 0.1 eV at 1/e of its height. The conductivity is averaged over the axes. The structure is VASP's relaxed one, with no thermal motion, so the temperature enters only by the Fermi function. Spin–orbit coupling, localisation beyond the cell, and a real sample's impurities, voids and surfaces are left out.", "known_error": "It narrowly missed our bar on 93 measured amorphous metals with under 40% of Mn, Fe and Co. It was about 10% low on average, and the root-mean-square error of the logarithm was 26% (32% among films), against 53% for one constant. By a split made afterwards, the 71 that are based on transition metals give 21% against 28%, with 83% of clearly different pairs in the right order, where our bar is 85%. All ten that measure over 300 µΩ cm came out at 0.4 to 0.7 of that. Only one of the 93 held nitrogen, and none was a boride or phosphide of an early transition metal.", "cautions": ["Some of these results are doubtful; see the notes after them."], "at_300_k_microohm_cm": 189.0, "at_other_broadenings_microohm_cm": {"0.05 eV": 183.0, "0.2 eV": 184.0, "0.4 eV": 174.0}, "notes_on_the_results": {"cautions": ["In this cell, the program found no broadening at which the conductivity is level at 300 K.", "Among the checked alloys that were calculated at 100 to 200 µΩ cm, one constant did as well as this method (22%), so a small difference from another such alloy may not be real."]}}, "density_of_states": {"method": "Our sums over the same levels, in r²SCAN without spin, by our plane-wave PAW DFT code, each broadened by exp(−x²/s²) with s = 0.15 eV, and counting both spins.", "known_error": "It wasn't checked against measurements. A measured Sommerfeld coefficient is larger than the bare one, by the electrons' coupling to vibrations and spins.", "at_the_fermi_level_per_ev_and_atom": 0.85}, "run_times": ["r²SCAN ground state and Kubo–Greenwood sums in our DFT code (100 atoms): 237 s on 16 vCPUs (AMD EPYC)."]}